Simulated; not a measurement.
{"formula": "Ba3Sr3Ge4", "space_group": "Amm2", "property": "relaxed structure and formation energy", "method": {"name": "r²SCAN", "program": "dft", "known_error": "On alloys and other crystals with few anions or none in our tests, it missed measured formation enthalpies by 0.05 eV per atom and volumes by 1.5% on average. Its competing phases and elements may have used any of our builds. Put on one zero, their energies agreed within 0.13 meV per atom in nine of ten, but about one magnetic run in fifty ended in another state."}, "notes": ["A learned potential took the relaxation's first steps, and DFT finished it. No distortion of lower symmetry was looked for, except any that an order of spins or orbitals brings, so the crystal may be unstable against one.", "The hull is built from a list of measured and predicted phases of these elements, in the same method. Most of those were relaxed by a learned potential and then loosely by DFT, which in a few left the potential's cell as it was.", "The states at the Fermi level are averaged over about 0.1 eV.", "A label such as Ba1 counts that element's sites, in the structure's order.", "The formation energy is relative to bcc Ba, fcc Sr (ferromagnetic in r²SCAN, unlike the real metal; the moments lower that metal by about 8 meV per Sr atom) and diamond Ge.", "Our list of phases has no other structure of this formula, so none was compared."], "caution": "Some of these results are doubtful; see the notes after them.", "structure": {"cell": {"a": 4.983, "b": 11.906, "c": 11.721}, "sites": [["Ba", "2a", 0, 0, 0], ["Ba", "4d", 0, 0.1695, 0.3318], ["Sr", "2a", 0, 0, 0.6567], ["Sr", "4e", 0.5, 0.2491, 0.5811], ["Ge", "2b", 0.5, 0, 0.224], ["Ge", "2b", 0.5, 0, 0.4451], ["Ge", "4e", 0.5, 0.1055, 0.824]], "relaxed_in": "r²SCAN", "before_relaxation": {"source": "a calculated one from the Alexandria database", "space_group": "Amm2", "cell": {"a": 5.039, "b": 11.927, "c": 11.779}, "sites": [["Ba", "2a", 0, 0, 0], ["Ba", "4d", 0, 0.1708, 0.3313], ["Sr", "2a", 0, 0, 0.6577], ["Sr", "4e", 0.5, 0.2486, 0.581], ["Ge", "2b", 0.5, 0, 0.2231], ["Ge", "2b", 0.5, 0, 0.4442], ["Ge", "4e", 0.5, 0.1068, 0.8238]]}}, "values": {"formation_energy_eV_per_atom": -0.597, "energy_above_hull_meV_per_atom": 88, "cohesive_energy_eV_per_atom": 3.3, "band_gap_eV": 0.0, "states_at_fermi_level_per_eV_per_atom": 0.84, "unenhanced_sommerfeld_coefficient_mJ_per_K2_per_mol_of_atoms": 1.97, "density_g_per_cm3": 4.61, "volume_Å3_per_atom": 34.77, "magnetic_order": "antiferromagnetic", "kind_of_order_is_decided_in_this_method": true, "net_moment_μB_per_formula_unit": 0.0, "dimensions_of_bonding": 3, "is_polar": true, "nearest_neighbours_Å": {"Ge–Ge": 2.51, "Sr–Ge": 3.32, "Ba–Ge": 3.45}, "neighbours": {"Ba1": "6 Ge (4 at 3.47 and 2 at 3.62 Å), 5 Sr (4 at 4.00 and 1 at 4.02 Å) and 4 Ba (2 at 4.38 and 2 at 4.40 Å)", "Ba2": "6 Ge (2 at 3.45, 2 at 3.47 and 2 at 3.66 Å), 6 Sr at 3.96 to 4.44 Å and 3 Ba (1 at 4.04, 1 at 4.38 and 1 at 4.40 Å)", "Sr1": "6 Ge (4 at 3.41 and 2 at 3.52 Å), 4 Sr at 3.97 Å and 5 Ba (1 at 4.02, 2 at 4.31 and 2 at 4.44 Å)", "Sr2": "4 Ge at 3.32 to 3.48 Å, 6 Ba (2 at 3.96, 2 at 3.97 and 2 at 4.00 Å) and 2 Sr at 3.97 Å", "Ge1": "1 Ge at 2.59 Å, 2 Sr at 3.42 Å and 6 Ba (4 at 3.45 and 2 at 3.62 Å)", "Ge2 and Ge3": "1 Ge at 2.51 to 2.59 Å, 4 Sr at 3.32 to 3.52 Å and 4 Ba at 3.47 to 3.66 Å"}, "lowest_mixture_of_other_formulas": [{"formula": "BaSrGe", "space_group": "Pnma", "share_of_atoms": 0.6, "formation_energy_eV_per_atom": -0.663, "structure_is_by_analogy": true}, {"formula": "BaGe", "space_group": "Cmcm", "share_of_atoms": 0.2, "formation_energy_eV_per_atom": -0.719, "structure_is_from": "the Materials Project"}, {"formula": "SrGe", "space_group": "Cmcm", "share_of_atoms": 0.2, "formation_energy_eV_per_atom": -0.721, "structure_is_from": "the Materials Project"}], "energy_above_that_mixture_meV_per_atom": 88}, "notes_on_the_results": {"notes": ["Only some starts reach its moments, and DFT often gives such a metal moments that the real one lacks, so this one's may not be real."]}, "run_times": {"relaxation_and_ground_state": ["The learned potential PET-MAD, first guess at the structure, which DFT may not use (10 atoms): 11 s on 4 vCPUs (Intel Xeon).", "r²SCAN single point, 8 runs (10 atoms): from 12 s (90 k-points, light settings) to 37 s (128 k-points, spin-polarised, light settings) on 4 vCPUs (AMD EPYC), summing to 3.2 min.", "r²SCAN single point, 5 runs (spin-polarised): from 14 s (20 atoms, 54 k-points, light settings) to 78 s (20 atoms, 144 k-points) on 16 vCPUs, summing to 2.9 min.", "r²SCAN relaxation, 6 runs: from 28 s (10 atoms, 288 k-points, spin-polarised, 2 steps) to 1.7 min (20 atoms, 72 k-points, spin-polarised, 7 steps) on 16 vCPUs, summing to 5.2 min.", "r²SCAN single point with band energies (20 atoms, 144 k-points, bands at 63 k-points, spin-polarised): 2.2 min on 16 vCPUs (Intel Xeon).", "Together these used 3.0 vCPU-hours."]}}